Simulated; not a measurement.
{"formula": "CmAuAl4Ge2", "space_group": "R-3m", "property": "optical response and colour of a metal", "method": {"name": "r²SCAN", "program": "dft", "known_error": "In our tests on 21 metals, its reflectance near 633 nm missed the measured one by 4 percentage points in the median, but by 19 to 28 in copper, TiN and AuAl₂, and in an earlier test by 38 in VN."}, "notes": ["The spectrum is that of independent particles, without local fields or spin–orbit coupling. The free electrons' damping isn't calculated, but taken as 0.1 eV. The transitions between bands are smeared by 0.1 eV, and their lifetimes, which would smooth peaks and dips, are left out.", "A reflectance is a flat surface's at normal incidence, and the colour is that of its mirror reflection in daylight. They and ε are means over polarisations. The film is free-standing and has that mean ε, and the sunlight is AM1.5G. The sphere is far smaller than the wavelength, and a value for a range is a mean over photon energy.", "These are the figures of the magnetic order that is given, and can change much with that order. The plasma energy and colour can be far off if the moments are false. Correlation, which makes the electrons of a narrow f band heavier, is left out, so the real plasma energies are probably lower. r²SCAN misplaces the f levels of Cm, so the transitions from or to them are unreliable.", "The lowest plasmon is taken as the first energy at which ε₁ rises through zero with an ε₂ under 2, or under 5 if that zero is sharp. The strongest peak of energy loss can lie far higher. Over 8 eV ε₁ often grazes zero, so the plasmon can be many eV wide, and another zero could have counted. Its energy hasn't been tested against measurement.", "The remaining notes are on the crystal's structure and ground state.", "Nearly all the compounds of Cm from which the hull is built are copies of like elements' compounds, so a missing competing phase is likelier than usual.", "r²SCAN can choose the wrong magnetic order in a metal."], "caution": "The crystal's structure or ground state is in some doubt; see the notes after the results.", "structure": {"cell": {"a": 4.22, "c": 31.225}, "sites": [["Cm", "3a", 0, 0, 0], ["Au", "3b", 0, 0, 0.5], ["Al", "6c", 0, 0, 0.1921], ["Al", "6c", 0, 0, 0.4175], ["Ge", "6c", 0, 0, 0.2766]], "relaxed_in": "r²SCAN", "starting_structure": "a calculated one, made by putting other elements into a structure from the Materials Project or the Crystallography Open Database, with its cell estimated from like compounds, by learned potentials and a fit to DFT's volumes"}, "values": {"unscreened_plasma_energy_of_free_electrons_eV": 3.7, "least_unscreened_plasma_energy_over_polarisations_eV": 1.7, "polarisation_of_plasmon_and_onset": "across c", "lowest_plasmon_eV": 15.34, "interband_onset_eV": null, "reflectance_percent": {"450 nm": 48, "550 nm": 49, "633 nm": 48, "650 nm": 48}, "permittivity_at_633_nm": {"ε1": 13, "ε2": 19}, "interband_ε2": {"0.5 eV": 19, "0.75 eV": 15, "1 eV": 9.9, "1.25 eV": 14, "1.5 eV": 17, "2 eV": 19, "3 eV": 19, "5 eV": 11}, "colour_CIELAB": {"L*": 75, "a*": -1, "b*": 0, "C*": 1}, "sunlight_absorbed_by_an_opaque_piece_percent": 51, "daylight_through_a_10_nm_film_percent": 21, "width_of_hyperbolic_range_eV": 0.18, "absorption_of_a_small_sphere_in_water_um2_per_um3": {"400 to 700 nm": 10, "700 to 1350 nm": 5.3}, "mean_interband_ε2_from_800_to_2500_nm": 15}, "ground_state": {"method": "r²SCAN", "program": "dft", "energy_above_hull_meV_per_atom": 0, "magnetic_order": "ferromagnetic", "kind_of_order_is_decided_in_this_method": false}, "notes_on_the_results": {"notes": ["The free electrons' plasma energy is 3.70 eV (4.4 across c and 1.7 along c). The plasmon is given for light polarised across c, where the crystal conducts best. That polarisation's ε₁ first rises through zero at 0.99 eV, but with an ε₂ of 11 that is too damped to count as a plasmon. The lowest zero that is sharp, or has little loss, is the plasmon at 15.34 eV.", "Up to 8 eV, the mean ε₂ of the transitions between bands has local peaks of 21 at 0.6 eV and 21 at 2.4 eV. For light polarised across c, the ε₂ of the transitions between bands is already over 1 at 0.3 eV, the lowest energy that is looked at, so no onset is given. A clear window, in which it stays under 1 just above the plasmon, is looked for only where the plasmon lies under 5 eV.", "At 633 nm, depending on the polarisation, it reflects 46% across c and 52% along c, a contrast of 5 points by the unrounded values.", "Between 0.5 and 5 eV, a small sphere of it in water absorbs with its most prominent peak at 0.95 eV, where its cross-section for each volume is 6.7 μm² per μm³ and ε is −2.6 + 11i for the polarisation that absorbs most. By 5 eV that cross-section has risen further, to 42. The sphere's plasmon needs ε₁ near −3.5 and a small ε₂.", "From 0.36 eV to 0.54 eV the crystal is hyperbolic: ε₁ is negative for one polarisation and positive for another, and in both larger in size than ε₂. The loss matters least at 0.43 eV, where ε is −64 + 42i across c and 20 + 13i along c. Its lower end is set by the positive ε₁, and just beyond it ε is 13 + 14i along c. Its upper end is set by the negative ε₁, and just beyond it ε is −36 + 36i across c.", "The remaining notes are on the crystal's structure and ground state.", "The magnetic order is undecided, since the lowest states are too close to rank with confidence."]}, "run_times": {"this_property": ["r²SCAN single point with independent-particle optics (8 atoms, 722 k-points, 59 empty bands, k·p interpolation between the k-points, spin-polarised): 19 min on 16 vCPUs (AMD EPYC)."]}}